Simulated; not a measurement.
{"formula": "GaAl2P3", "space_group": "Cc", "property": "point defect", "of": {"defect": "Si on Al's site", "site": ["Al", "4a", 0.4996, 0.0834, 0.5]}, "method": {"name": "r²SCAN supercell at one k-point, searched from several starting structures in PBEsol, corrected for its size, and set against HSE06's band edges", "program": "VASP 6.6.1, with our DFT code for the band edges and the permittivity, and pydefect 0.10.1 for the correction", "known_error": "Twenty donors' levels were 0.15 eV from measured ones on average, but the seven deeper than 0.1 eV were 0.4 off and the worst 1.4; formation energies were 0.5 eV off for Schottky and Frenkel pairs, nearly all in halides, and a like calculation of neutral oxygen vacancies was 0.8 eV off."}, "notes": ["Only the nearest neighbours are listed, so longer bonds may be left out.", "The remaining notes are on the crystal's structure and ground state.", "The gap in r²SCAN is typically 20 to 30% too narrow, by our tests."], "structure": {"cell": {"a": 6.702, "b": 11.606, "c": 6.701, "beta": 109.48}, "sites": [["Ga", "4a", 0, 0.083, 0], ["Al", "4a", 0.0002, 0.2499, 0.5001], ["Al", "4a", 0.4996, 0.0834, 0.5], ["P", "4a", 0.3749, 0.4168, 0.1252], ["P", "4a", 0.3752, 0.2503, 0.6251], ["P", "4a", 0.3749, 0.0834, 0.125]], "relaxed_in": "r²SCAN", "starting_structure": "a calculated one from the Alexandria database"}, "values": {"host_band_gap_eV": 2.29, "stable_charges": [1, 0], "transition_levels": [{"charges": "+1/0", "above_valence_band_eV": 2.24, "below_conduction_band_eV": 0.05, "kind": "shallow donor"}], "formation_energy_with_fermi_level_at_valence_band_top_eV": {"+1": -1.19, "0": 1.06, "-1": 3.86}, "formation_energy_with_fermi_level_in_mid_gap_eV": -0.04, "growth_for_these_energies": {"favours_the_defect": "most", "chemical_potentials_from_elements_at_0_K_eV": {"Si": 0.0, "Al": -1.13}, "in_equilibrium_with": ["solid AlP from the Materials Project", "solid SiP from the Materials Project"]}}, "ground_state": {"method": "r²SCAN", "program": "our DFT code", "energy_above_hull_meV_per_atom": 3, "magnetic_order": "none"}, "notes_on_the_results": {"notes": ["Charges from +1 to −1 were calculated, in a supercell of 48 atoms whose images lie 10.2 Å apart. There, at one mean-value k-point, away from Γ, VASP relaxed 13 defect structures with PBEsol, and then, with r²SCAN, the best at each charge that the defect held. A relaxation stops, often at its first step in the second functional, once it is predicted to gain under 4 meV more in the first or 8 meV in the second, and that gain is counted. One that runs out of steps may have up to 50 meV left. The size correction (after Kumagai and Oba) uses a static permittivity of 10.1. Of two sites it is on the one that is lowest at a charge of +1, by 0.00 eV in PBEsol. Its other charges were started only there, and on another site its levels may differ.", "Aligned by the mean electrostatic potential, HSE06's valence-band top lies 0.30 eV below r²SCAN's, and its conduction-band bottom 0.07 eV above r²SCAN's, whose gap is 1.93 eV with the supercell's settings. Unless it is said below, a deep level stays put while those edges move, so its depth changes by that edge's shift.", "The level (+1/0) is shallow: no deeper state of its electron was found by a search that began in PBEsol, and a hydrogen-like model with a calculated band mass of 0.35 free-electron masses binds it by roughly 0.047 eV. No negative state was found to be stable in the gap (though the crossing (+1/−1) lies only 0.23 eV inside the conduction band).", "At a charge of +1, it has 4 P at 2.29 Å, where Al had 4 P at 2.37 Å.", "At a charge of −1 it or the atoms near it can rearrange, but the best such structure that was found misses being stable by 0.51 eV where it comes nearest: it has 3 P at 2.29 Å, where Al had 4 P at 2.37 Å (of which 1 P is now 3.42 Å away), and lies 1.2 Å off the site.", "These energies put the crystal 3 meV per atom above its competing phases of other formulas, which is within the functional's error, so it is taken as level with them, which narrows the chemical potentials' range or fixes them.", "With the Fermi level less than 1.19 eV above the valence-band top its energy is below zero, so it would form until it had pushed the Fermi level back."]}, "run_times": {"this_property": ["Our DFT code, r²SCAN single point (12 atoms, 36 k-points): 8 s on 4 vCPUs (AMD EPYC).", "Our DFT code, HSE06 single point with band energies (12 atoms, 36 k-points, bands at 2 k-points): 63 s on 16 vCPUs (AMD EPYC).", "Our DFT code, r²SCAN single point with band energies (12 atoms, 84 k-points, bands at 4 k-points): 11 s on 4 vCPUs (AMD EPYC).", "Our DFT code, r²SCAN DFPT Γ-point phonons, permittivity and Born charges with their ground state (12 atoms, 4×4×4 k-mesh, 6×6×6 k-mesh for the density and further k-points of its own for the field's response): 83 s on 16 vCPUs (AMD EPYC).", "pydefect, finite-size charge corrections, 12 runs: 1 to 3 s each on 4 vCPUs, summing to 24 s.", "Its runs, timed or not, include those on the perfect crystal, and any on an element, but not those behind its hull of competing phases."]}}